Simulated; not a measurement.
{"formula": "MnCo", "space_group": "Cm", "property": "altermagnetism and spin splitting", "method": {"name": "r²SCAN", "program": "dft", "known_error": "Its classing of a given order agreed with a second analysis for all 137 antiferromagnets in our tests, so it is as sure as the calculated order and structure."}, "notes": ["These values belong to the calculated collinear order, which may well not be the real one, and another order would have others.", "The remaining notes are on the crystal's structure and ground state.", "r²SCAN puts the magnetic metals Cr, Fe and Co too low in energy beside many of their compounds, so one that has been made can seem unstable, most of all where that element is among its competing phases.", "r²SCAN can give a metal moments that are too large, or that the real one lacks, and can choose the wrong order.", "r²SCAN's large moments on Mn made several metals' volumes over 5% too large in our tests."], "caution": "The crystal's structure or ground state is in some doubt; see the notes after the results.", "structure": {"cell": {"a": 8.949, "b": 2.936, "c": 5.917, "beta": 109.33}, "sites": [["Mn", "2a", 0, 0, 0], ["Mn", "2a", 0.0034, 0, 0.5116], ["Mn", "2a", 0.3275, 0, 0.1711], ["Co", "2a", 0.3169, 0, 0.6616], ["Co", "2a", 0.6653, 0, 0.3408], ["Co", "2a", 0.6674, 0, 0.8364]], "relaxed_in": "r²SCAN", "starting_structure": "a calculated one from the Alexandria database"}, "values": {"is_altermagnet": false, "largest_spin_moment_within_a_sphere_μB": 3.45}, "ground_state": {"method": "r²SCAN", "program": "dft", "energy_above_hull_meV_per_atom": 100, "magnetic_order": "antiferromagnetic"}, "notes_on_the_results": {"notes": ["In the calculated order, spins are parallel out to 2.54 Å, and opposed in all of the Mn2–Mn3 pairs at 2.57 Å and in all of the Mn1–Mn3 pairs at 2.57 Å. An element's sites are numbered as they come in the structure. The real crystal's pattern can be another.", "It isn't an altermagnet, since a translation takes one spin's atoms to the other's, which makes the two spins' bands the same at every k-point. None of the orders that were searched is one.", "The remaining notes are on the crystal's structure and ground state.", "The crystal's relaxation moved far from the starting structure.", "Another structure of this formula, one from the Materials Project in space group Pm-3m, lies 30 meV per atom below the crystal."]}}